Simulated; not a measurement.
{"formula": "Zn2SbBr", "space_group": "I-42d", "property": "Mössbauer parameters", "of": {"nucleus": "121Sb"}, "method": {"name": "r²SCAN+rVV10", "program": "dft", "known_error": "In our tests its isomer shifts missed 16 measured ones by 0.5 mm/s on average, and its quadrupole couplings missed 83 measured ones of various elements, three of them Sb's, by 10% in the median."}, "notes": ["The parameters are for atoms at rest. Velocities are for the γ ray of 37.13 keV. The coupling is eQVzz, for the ground level's tabulated quadrupole moment Q of −543 mb (Stone, IAEA, INDC(NDS)-0833, 2021).", "The isomer shift is against InSb, from the density at the nucleus by a straight line that is fitted to the measured shifts of 16 sites. In our tests that line put InSb itself at +0.47 mm/s, and not at zero. How well it ranks similar crystals hasn't been tested.", "Spin–orbit coupling is left out, which can move the gradients at and beside Sb. In our tests it moved some heavy elements' by next to nothing, and Bi's in Bi₂Se₃ by over half.", "The remaining notes are on the crystal's structure and ground state.", "The gap in r²SCAN+rVV10 is typically 20 to 30% too narrow, by our tests."], "structure": {"cell": {"a": 5.954, "c": 12.539}, "sites": [["Zn", "8d", 0.2245, 0.25, 0.125], ["Sb", "4a", 0, 0, 0], ["Br", "4b", 0, 0, 0.5]], "relaxed_in": "r²SCAN+rVV10", "starting_structure": "a calculated one from the Alexandria database"}, "values": {"sites": {"Sb": {"isomer_shift_mm_per_s": 1.52, "quadrupole_coupling_mm_per_s": 0.44, "Vzz_1e21_V_per_m2": -1.01, "asymmetry": 0, "Vzz_axis": "along c"}}}, "ground_state": {"method": "r²SCAN+rVV10", "program": "dft", "energy_above_hull_meV_per_atom": 77, "magnetic_order": "none"}, "notes_on_the_results": {"notes": ["By Löwdin's projections, Sb's valence shell holds 1.78 s and 4.50 p electrons, of which the p orbital along the axis of Vzz holds 1.50 electrons, and the two across it 1.50 each on average. These counts move charge from anions to cations, so they compare only between sites with like neighbours, and to about 0.03 electron. In our tests an imbalance of under 0.2 electron followed the gradient poorly. In a few test crystals an s electron was worth about −19 mm/s of shift, and a p electron +1."]}, "run_times": {"this_property": ["r²SCAN+rVV10 single point with electric field gradients (8 atoms, 200 k-points): 36 s on 4 vCPUs (Intel Xeon).", "r²SCAN+rVV10 single point (8 atoms, 200 k-points): 32 s on 4 vCPUs (Intel Xeon).", "Together these used 4.5 vCPU-minutes."]}}